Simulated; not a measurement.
{"formula": "LiSbTeO6", "space_group": "P-31c", "property": "elastic stiffness", "method": {"name": "r²SCAN, from the stresses under strains of about 1% with the atoms relaxed, at 0 K", "program": "dft", "known_error": "In our tests of r²SCAN on semiconductors and insulators without moments, the bulk modulus was typically 6% from the measured one (167 crystals), and the shear modulus 4%, mostly too high (57)."}, "notes": ["The constants are the independent ones, in Voigt's notation, with x along a and y in the plane of a and b.", "The first three moduli are a polycrystal's, as Hill's means of Reuss's and Voigt's bounds, and they give the sound speeds and the Debye temperature. The hydrostatic bulk modulus is a single crystal's, in the limit of zero pressure. The minimum conductivity is Cahill's estimate of what vibrations alone would carry in the same solid fully disordered, at high temperature, and isn't the crystal's.", "An elastically stable crystal can still have unstable vibrations.", "The values leave out spin–orbit coupling.", "The remaining notes are on the crystal's structure and ground state.", "The gap in r²SCAN is typically 20 to 30% too narrow, by our tests."], "caution": "Some of these results are doubtful; see the notes after them.", "structure": {"cell": {"a": 5.179, "c": 9.464}, "sites": [["Li", "2b", 0, 0, 0], ["Sb", "2c", "1/3", "2/3", 0.25], ["Te", "2d", "2/3", "1/3", 0.25], ["O", "12i", 0.0086, 0.3693, 0.637]], "relaxed_in": "r²SCAN", "starting_structure": "a calculated one from the Alexandria database"}, "values": {"bulk_modulus_GPa": 73.2, "shear_modulus_GPa": 33.5, "young_modulus_GPa": 87.3, "poisson_ratio": 0.3, "elastically_stable": true, "elastic_constants_GPa": {"C11": 243, "C12": 114, "C13": 9.6, "C33": 71.5, "C44": 12.7, "C15": -10.7}, "density_g_per_cm3": 5.32, "hydrostatic_bulk_modulus_GPa": 54.9, "bulk_modulus_bounds_GPa": [54.9, 91.6], "shear_modulus_bounds_GPa": [20.8, 46.2], "universal_anisotropy_index": 6.8, "bulk_over_shear_modulus": 2.18, "young_moduli_along_x_y_z_GPa": [169, 169, 71.0], "linear_compressibilities_along_x_y_z_per_TPa": [2.44, 2.44, 13.3], "longitudinal_sound_speed_km_per_s": 4.71, "transverse_sound_speed_km_per_s": 2.51, "mean_sound_speed_km_per_s": 2.8, "debye_temperature_K": 362, "minimum_lattice_thermal_conductivity_W_per_m_K": 1.0}, "ground_state": {"method": "r²SCAN", "program": "dft", "energy_above_hull_meV_per_atom": 0, "magnetic_order": "none"}, "notes_on_the_results": {"notes": ["The crystal is so anisotropic that its polycrystal's moduli are only a rough guide."]}, "run_times": {"this_property": ["r²SCAN relaxation in a fixed cell for the elastic constants, 5 runs (18 atoms, 108 k-points): from 8 s (2 steps) to 46 s (5 steps) on 4 vCPUs, summing to 2.4 min."]}}